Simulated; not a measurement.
{"material": "amorphous Ta₀.₇Dy₀.₃O₂.₂ on GaN", "family": "amorphous insulators on GaN and silicon carbide", "design": {"channel": "GaN", "host": "Ta", "guest": "Dy", "share": 0.3, "nitrogen": 0}, "what": "one periodic stack of amorphous Ta₀.₇Dy₀.₃O₂.₂ and GaN(0001), with two interfaces", "formula": "Dy9Ga120Ta21H18N120O75", "method": "Quenched from the melt with the learned potential PET-MAD, and partly relaxed in r²SCAN (our DFT code) with the channel's inner planes held. The barriers use this stack's line-up, HSE06 edges for the channel, and dielectric-dependent PBE0 edges for the vibrating glass. The channel is two mirrored halves, whose backs are capped with hydrogen and face each other across a gap.", "check_against_measurements": {"summary": "Barriers for holes were compared with 18 photoemission values from three groups, mostly of simple oxides on GaN. A change of insulator within one group's values was 0.63 eV off, against 1.03 eV for predicting no change, but among the metal oxides alone it was hardly better than predicting no change. Barriers for electrons failed the same check (1.6 eV off, no better than no change), and oxynitrides, the interface's own dipole and the other properties are unchecked.", "properties": {"barrier for holes": {"bar": "missed, with an error in a change of 0.63 eV, where 0.5 was allowed and predicting no change gives 1.03", "least_change_taken_as_resolved": "0.65 eV"}}, "failed": {"barrier for electrons": "an error in a change of 1.63 eV, against a bar of 0.50 and 1.60 for predicting no change"}}, "caveats": ["The learned potential treated Dy as Y. DFT has Dy with its 4f shell in the core, so the edges leave out any 4f levels.", "The hybrid's gaps of these glasses can miss those of real films by about 2 eV either way. Silica's is 9.9 eV against a measured 8.9 (Afanas'ev and Stesmans, 2000), and MgO's barriers on GaN are 2.3 eV for holes and 0.1 for electrons, against a measured 1.2 and 2.8 (Supardan and colleagues, 2019)."], "caution": "Some of these results are doubtful; see the notes after them.", "against_photoemission": "This very pair wasn't compared. In the check's Ta₂O₅ on GaN, the insulator's conduction edge over the channel's valence edge is 0.78 eV above one group's measured value, and the barrier for holes is 0.44 eV above one group's measured value. This design may miss by another amount.", "quench_ps": 13.8, "barriers_ev": {"electrons": 1.268, "holes": 1.414}, "r2scan_gap_at_one_k_point_ev": 2.381, "largest_force_left_ev_angstrom": 0.055, "structure_from_learned_potential": {"lattice_angstrom": [[9.567, 5.524, 0.0], [-9.567, 5.524, 0.0], [0.0, 0.0, 44.699]], "sites_fractional": [["Ga", 0.0077, 0.5076, 0.6287], ["Ga", 0.1716, 0.8388, 0.6282], ["Ga", 0.0033, 0.005, 0.6261], ["Ga", 0.1696, 0.3376, 0.6255], ["Ga", 0.3405, 0.6697, 0.6273], ["Ga", 0.3334, 0.1703, 0.6268], ["Ga", 0.5067, 0.5005, 0.6299], ["Ga", 0.6689, 0.8372, 0.6271], ["Ga", 0.5006, 0.0044, 0.6271], ["Ga", 0.6735, 0.3373, 0.6289], ["Ga", 0.8395, 0.6725, 0.6283], ["Ga", 0.8363, 0.1689, 0.6273], ["N", 0.1725, 0.6731, 0.6135], ["N", 0.3339, 0.0037, 0.6127], ["N", 0.1681, 0.1695, 0.6119], ["N", 0.3416, 0.5017, 0.6135], ["N", 0.5049, 0.8402, 0.6131], ["N", 0.5048, 0.3339, 0.614], ["N", 0.67, 0.6693, 0.6145], ["N", 0.8366, 0.0036, 0.6126], ["N", 0.67, 0.17, 0.6139], ["N", 0.8382, 0.5054, 0.6141], ["N", 0.0052, 0.8383, 0.6133], ["N", 0.0013, 0.3377, 0.6133], ["Ga", 0.1672, 0.6677, 0.57], ["Ga", 0.3328, 1.0, 0.5695], ["Ga", 0.1669, 0.1668, 0.569], ["Ga", 0.3352, 0.5004, 0.5699], ["Ga", 0.5006, 0.8344, 0.5696], ["Ga", 0.5009, 0.3336, 0.5702], ["Ga", 0.6669, 0.6666, 0.5703], ["Ga", 0.8338, 0.0006, 0.5693], ["Ga", 0.6671, 0.1673, 0.57], ["Ga", 0.8341, 0.5007, 0.5703], ["Ga", 0.0009, 0.8338, 0.5697], ["Ga", 0.9998, 0.334, 0.5697], ["N", 0.0, 0.5, 0.5553], ["N", 0.1667, 0.8333, 0.5553], ["N", 0.0, 0.0, 0.5553], ["N", 0.1667, 0.3333, 0.5553], ["N", 0.3333, 0.6667, 0.5553], ["N", 0.3333, 0.1667, 0.5553], ["N", 0.5, 0.5, 0.5553], ["N", 0.6667, 0.8333, 0.5553], ["N", 0.5, 0.0, 0.5553], ["N", 0.6667, 0.3333, 0.5553], ["N", 0.8333, 0.6667, 0.5553], ["N", 0.8333, 0.1667, 0.5553], ["Ga", 0.0, 0.5, 0.5115], ["Ga", 0.1667, 0.8333, 0.5115], ["Ga", 0.0, 0.0, 0.5115], ["Ga", 0.1667, 0.3333, 0.5115], ["Ga", 0.3333, 0.6667, 0.5115], ["Ga", 0.3333, 0.1667, 0.5115], ["Ga", 0.5, 0.5, 0.5115], ["Ga", 0.6667, 0.8333, 0.5115], ["Ga", 0.5, 0.0, 0.5115], ["Ga", 0.6667, 0.3333, 0.5115], ["Ga", 0.8333, 0.6667, 0.5115], ["Ga", 0.8333, 0.1667, 0.5115], ["N", 0.1667, 0.6667, 0.4972], ["N", 0.3333, 1.0, 0.4972], ["N", 0.1667, 0.1667, 0.4972], ["N", 0.3333, 0.5, 0.4972], ["N", 0.5, 0.8333, 0.4972], ["N", 0.5, 0.3333, 0.4972], ["N", 0.6667, 0.6667, 0.4972], ["N", 0.8333, 1.0, 0.4972], ["N", 0.6667, 0.1667, 0.4972], ["N", 0.8333, 0.5, 0.4972], ["N", 0.0, 0.8333, 0.4972], ["N", 1.0, 0.3333, 0.4972], ["Ga", 0.1667, 0.6667, 0.4534], ["Ga", 0.3333, 1.0, 0.4534], ["Ga", 0.1667, 0.1667, 0.4534], ["Ga", 0.3333, 0.5, 0.4534], ["Ga", 0.5, 0.8333, 0.4534], ["Ga", 0.5, 0.3333, 0.4534], ["Ga", 0.6667, 0.6667, 0.4534], ["Ga", 0.8333, 1.0, 0.4534], ["Ga", 0.6667, 0.1667, 0.4534], ["Ga", 0.8333, 0.5, 0.4534], ["Ga", 0.0, 0.8333, 0.4534], ["Ga", 1.0, 0.3333, 0.4534], ["N", 0.0, 0.5, 0.4391], ["N", 0.1667, 0.8333, 0.4391], ["N", 0.0, 0.0, 0.4391], ["N", 0.1667, 0.3333, 0.4391], ["N", 0.3333, 0.6667, 0.4391], ["N", 0.3333, 0.1667, 0.4391], ["N", 0.5, 0.5, 0.4391], ["N", 0.6667, 0.8333, 0.4391], ["N", 0.5, 0.0, 0.4391], ["N", 0.6667, 0.3333, 0.4391], ["N", 0.8333, 0.6667, 0.4391], ["N", 0.8333, 0.1667, 0.4391], ["Ga", 0.0, 0.5, 0.3953], ["Ga", 0.1667, 0.8333, 0.3953], ["Ga", 0.0, 0.0, 0.3953], ["Ga", 0.1667, 0.3333, 0.3953], ["Ga", 0.3333, 0.6667, 0.3953], ["Ga", 0.3333, 0.1667, 0.3953], ["Ga", 0.5, 0.5, 0.3953], ["Ga", 0.6667, 0.8333, 0.3953], ["Ga", 0.5, 0.0, 0.3953], ["Ga", 0.6667, 0.3333, 0.3953], ["Ga", 0.8333, 0.6667, 0.3953], ["Ga", 0.8333, 0.1667, 0.3953], ["N", 0.1667, 0.6667, 0.381], ["N", 0.3333, 1.0, 0.381], ["N", 0.1667, 0.1667, 0.381], ["N", 0.3333, 0.5, 0.381], ["N", 0.5, 0.8333, 0.381], ["N", 0.5, 0.3333, 0.381], ["N", 0.6667, 0.6667, 0.381], ["N", 0.8333, 1.0, 0.381], ["N", 0.6667, 0.1667, 0.381], ["N", 0.8333, 0.5, 0.381], ["N", 0.0, 0.8333, 0.381], ["N", 1.0, 0.3333, 0.381], ["H", 0.3333, 1.0, 0.3581], ["H", 0.1667, 0.1667, 0.3581], ["H", 0.3333, 0.5, 0.3581], ["H", 0.5, 0.8333, 0.3581], ["H", 0.6667, 0.6667, 0.3581], ["H", 0.6667, 0.1667, 0.3581], ["H", 0.8333, 0.5, 0.3581], ["H", 0.0, 0.8333, 0.3581], ["H", 1.0, 0.3333, 0.3581], ["Ga", 0.9962, 0.4954, 0.9987], ["Ga", 0.1637, 0.8286, 0.0016], ["Ga", 0.9966, 0.997, 0.0001], ["Ga", 0.1633, 0.328, 0.9997], ["Ga", 0.3261, 0.6576, 0.9988], ["Ga", 0.3326, 0.1624, 0.9995], ["Ga", 0.4936, 0.4944, 0.9996], ["Ga", 0.6613, 0.8254, 0.0035], ["Ga", 0.4982, 0.9964, 0.0014], ["Ga", 0.6676, 0.3277, 0.9997], ["Ga", 0.8315, 0.6623, 0.0012], ["Ga", 0.8318, 0.1616, 0.0009], ["N", 0.164, 0.6621, 0.0144], ["N", 0.3313, 0.9965, 0.0151], ["N", 0.1656, 0.162, 0.0137], ["N", 0.3299, 0.4955, 0.0148], ["N", 0.4929, 0.826, 0.014], ["N", 0.5003, 0.3302, 0.0133], ["N", 0.6619, 0.6583, 0.0147], ["N", 0.8294, 0.9951, 0.0155], ["N", 0.666, 0.1624, 0.0148], ["N", 0.8294, 0.4951, 0.0144], ["N", 0.9976, 0.8311, 0.0144], ["N", 0.9969, 0.3284, 0.0139], ["Ga", 0.1666, 0.6657, 0.0579], ["Ga", 0.3331, 1.0, 0.0583], ["Ga", 0.1669, 0.1663, 0.0577], ["Ga", 0.3331, 0.4998, 0.058], ["Ga", 0.498, 0.8319, 0.0581], ["Ga", 0.5003, 0.3331, 0.0575], ["Ga", 0.6659, 0.6647, 0.0584], ["Ga", 0.8335, 0.0002, 0.0586], ["Ga", 0.6669, 0.1666, 0.0583], ["Ga", 0.8332, 0.4991, 0.0579], ["Ga", 1.0, 0.8335, 0.0582], ["Ga", 1.0, 0.3332, 0.0577], ["N", 0.0, 0.5, 0.0724], ["N", 0.1667, 0.8333, 0.0724], ["N", 0.0, 0.0, 0.0724], ["N", 0.1667, 0.3333, 0.0724], ["N", 0.3333, 0.6667, 0.0724], ["N", 0.3333, 0.1667, 0.0724], ["N", 0.5, 0.5, 0.0724], ["N", 0.6667, 0.8333, 0.0724], ["N", 0.5, 0.0, 0.0724], ["N", 0.6667, 0.3333, 0.0724], ["N", 0.8333, 0.6667, 0.0724], ["N", 0.8333, 0.1667, 0.0724], ["Ga", 0.0, 0.5, 0.1162], ["Ga", 0.1667, 0.8333, 0.1162], ["Ga", 0.0, 0.0, 0.1162], ["Ga", 0.1667, 0.3333, 0.1162], ["Ga", 0.3333, 0.6667, 0.1162], ["Ga", 0.3333, 0.1667, 0.1162], ["Ga", 0.5, 0.5, 0.1162], ["Ga", 0.6667, 0.8333, 0.1162], ["Ga", 0.5, 0.0, 0.1162], ["Ga", 0.6667, 0.3333, 0.1162], ["Ga", 0.8333, 0.6667, 0.1162], ["Ga", 0.8333, 0.1667, 0.1162], ["N", 0.1667, 0.6667, 0.1305], ["N", 0.3333, 1.0, 0.1305], ["N", 0.1667, 0.1667, 0.1305], ["N", 0.3333, 0.5, 0.1305], ["N", 0.5, 0.8333, 0.1305], ["N", 0.5, 0.3333, 0.1305], ["N", 0.6667, 0.6667, 0.1305], ["N", 0.8333, 1.0, 0.1305], ["N", 0.6667, 0.1667, 0.1305], ["N", 0.8333, 0.5, 0.1305], ["N", 0.0, 0.8333, 0.1305], ["N", 1.0, 0.3333, 0.1305], ["Ga", 0.1667, 0.6667, 0.1743], ["Ga", 0.3333, 1.0, 0.1743], ["Ga", 0.1667, 0.1667, 0.1743], ["Ga", 0.3333, 0.5, 0.1743], ["Ga", 0.5, 0.8333, 0.1743], ["Ga", 0.5, 0.3333, 0.1743], ["Ga", 0.6667, 0.6667, 0.1743], ["Ga", 0.8333, 1.0, 0.1743], ["Ga", 0.6667, 0.1667, 0.1743], ["Ga", 0.8333, 0.5, 0.1743], ["Ga", 0.0, 0.8333, 0.1743], ["Ga", 1.0, 0.3333, 0.1743], ["N", 0.0, 0.5, 0.1886], ["N", 0.1667, 0.8333, 0.1886], ["N", 0.0, 0.0, 0.1886], ["N", 0.1667, 0.3333, 0.1886], ["N", 0.3333, 0.6667, 0.1886], ["N", 0.3333, 0.1667, 0.1886], ["N", 0.5, 0.5, 0.1886], ["N", 0.6667, 0.8333, 0.1886], ["N", 0.5, 0.0, 0.1886], ["N", 0.6667, 0.3333, 0.1886], ["N", 0.8333, 0.6667, 0.1886], ["N", 0.8333, 0.1667, 0.1886], ["Ga", 0.0, 0.5, 0.2324], ["Ga", 0.1667, 0.8333, 0.2324], ["Ga", 0.0, 0.0, 0.2324], ["Ga", 0.1667, 0.3333, 0.2324], ["Ga", 0.3333, 0.6667, 0.2324], ["Ga", 0.3333, 0.1667, 0.2324], ["Ga", 0.5, 0.5, 0.2324], ["Ga", 0.6667, 0.8333, 0.2324], ["Ga", 0.5, 0.0, 0.2324], ["Ga", 0.6667, 0.3333, 0.2324], ["Ga", 0.8333, 0.6667, 0.2324], ["Ga", 0.8333, 0.1667, 0.2324], ["N", 0.1667, 0.6667, 0.2467], ["N", 0.3333, 1.0, 0.2467], ["N", 0.1667, 0.1667, 0.2467], ["N", 0.3333, 0.5, 0.2467], ["N", 0.5, 0.8333, 0.2467], ["N", 0.5, 0.3333, 0.2467], ["N", 0.6667, 0.6667, 0.2467], ["N", 0.8333, 1.0, 0.2467], ["N", 0.6667, 0.1667, 0.2467], ["N", 0.8333, 0.5, 0.2467], ["N", 0.0, 0.8333, 0.2467], ["N", 1.0, 0.3333, 0.2467], ["H", 0.3333, 1.0, 0.2696], ["H", 0.1667, 0.1667, 0.2696], ["H", 0.3333, 0.5, 0.2696], ["H", 0.5, 0.8333, 0.2696], ["H", 0.6667, 0.6667, 0.2696], ["H", 0.6667, 0.1667, 0.2696], ["H", 0.8333, 0.5, 0.2696], ["H", 0.0, 0.8333, 0.2696], ["H", 1.0, 0.3333, 0.2696], ["O", 0.1793, 0.8577, 0.6716], ["Ta", 0.2873, 0.4875, 0.8057], ["Ta", 0.1095, 0.4469, 0.8632], ["O", 0.8354, 0.677, 0.9601], ["Ta", 0.4009, 0.5127, 0.7449], ["O", 0.4711, 0.0286, 0.6671], ["O", 0.5809, 0.7437, 0.8492], ["O", 0.7112, 0.0059, 0.726], ["O", 0.564, 0.4969, 0.7329], ["Ta", 0.7953, 0.9562, 0.9392], ["O", 0.8656, 0.5334, 0.7856], ["O", 0.1813, 0.8411, 0.9601], ["O", 0.4924, 0.2196, 0.7135], ["O", 0.8946, 0.1289, 0.7935], ["O", 0.4651, 0.5375, 0.7862], ["Ta", 0.309, 0.475, 0.934], ["O", 0.2376, 0.0263, 0.9046], ["Ta", 0.6094, 0.409, 0.7005], ["O", 0.2253, 0.4537, 0.765], ["O", 0.8698, 0.8759, 0.716], ["O", 0.163, 0.3148, 0.6659], ["Ta", 0.0003, 0.8462, 0.6956], ["O", 0.3099, 0.3162, 0.9084], ["Ta", 0.0044, 0.6005, 0.7537], ["O", 0.8275, 0.2803, 0.7511], ["O", 0.3096, 0.4639, 0.8493], ["O", 0.8271, 0.8561, 0.9079], ["O", 0.6711, 0.5422, 0.9076], ["O", 0.4953, 0.3158, 0.877], ["Dy", 0.599, 0.1884, 0.8591], ["O", 0.6977, 0.868, 0.6676], ["Ta", 0.2439, 0.7498, 0.8284], ["O", 0.1722, 0.0278, 0.7121], ["O", 0.5019, 0.1239, 0.9109], ["O", 0.3812, 0.8987, 0.8505], ["O", 0.331, 0.8339, 0.9157], ["Dy", 0.468, 0.8117, 0.8847], ["O", 0.2975, 0.3459, 0.7199], ["O", 0.6434, 0.8956, 0.7849], ["O", 0.9491, 0.4709, 0.8626], ["O", 0.466, 0.4763, 0.9578], ["Ta", 0.2876, 0.1759, 0.8796], ["Dy", 0.8847, 0.3521, 0.6982], ["O", 0.2003, 0.2835, 0.8068], ["Ta", 0.8372, 0.695, 0.9196], ["O", 0.665, 0.9874, 0.9132], ["Ta", 0.69, 0.9013, 0.8263], ["Ta", 0.3318, 0.9813, 0.937], ["O", 0.5921, 0.0934, 0.7737], ["O", 0.7056, 0.3512, 0.6703], ["O", 0.5001, 0.0102, 0.9599], ["O", 0.1317, 0.5138, 0.8197], ["Ta", 0.6762, 0.1613, 0.9312], ["O", 0.3569, 0.6729, 0.6669], ["Ta", 0.3557, 0.0406, 0.6954], ["Dy", 0.2243, 0.6805, 0.6963], ["O", 0.9993, 0.0085, 0.6688], ["Ta", 0.8229, 0.0008, 0.6934], ["O", 0.882, 0.7096, 0.6688], ["Dy", 0.6584, 0.3264, 0.7717], ["Dy", 0.5355, 0.5373, 0.868], ["O", 0.4471, 0.6121, 0.9038], ["Ta", 0.7581, 0.0976, 0.7638], ["O", 0.0098, 0.26, 0.849], ["O", 0.3063, 0.6219, 0.9572], ["O", 0.8347, 0.1584, 0.6694], ["O", 0.3622, 0.1302, 0.8415], ["O", 0.1253, 0.1204, 0.8595], ["O", 0.6618, 0.8191, 0.9618], ["O", 0.6688, 0.3026, 0.9575], ["O", 0.0587, 0.5078, 0.7273], ["O", 0.0206, 0.7384, 0.7267], ["Ta", 0.2983, 0.0845, 0.8021], ["O", 0.3055, 0.1631, 0.6681], ["O", 0.8079, 0.134, 0.9582], ["O", 0.1766, 0.3355, 0.9592], ["O", 0.9904, 0.507, 0.9593], ["O", 0.7149, 0.3375, 0.8223], ["O", 0.5475, 0.4801, 0.6696], ["O", 0.371, 0.7078, 0.8059], ["O", 0.1528, 0.456, 0.9056], ["Ta", 0.0314, 0.1324, 0.8221], ["O", 0.3444, 0.9021, 0.7221], ["O", 0.7532, 0.5878, 0.8467], ["O", 0.3534, 0.1521, 0.9586], ["O", 0.4085, 0.6767, 0.7326], ["O", 0.0515, 0.7086, 0.8292], ["O", 0.9604, 0.0009, 0.9598], ["O", 0.108, 0.0259, 0.8002], ["O", 0.1685, 0.6979, 0.7724], ["O", 0.7746, 0.4548, 0.7243], ["O", 0.7561, 0.2639, 0.8979], ["Dy", 0.5193, 0.3416, 0.9303], ["O", 0.8715, 0.9447, 0.8337], ["O", 0.0301, 0.518, 0.6693], ["Ta", 0.1688, 0.2031, 0.6957], ["Ta", 0.8707, 0.5347, 0.8317], ["O", 0.3134, 0.9262, 0.7968], ["O", 0.2349, 0.6566, 0.8665], ["O", 0.9976, 0.1649, 0.7136], ["Dy", 0.4211, 0.8469, 0.7646], ["Dy", 0.1259, 0.636, 0.9273], ["O", 0.4289, 0.2264, 0.779], ["O", 0.6602, 0.0272, 0.8467], ["O", 0.9871, 0.6934, 0.9042]]}, "structure_after_r2scan": {"lattice_angstrom": [[9.567, 5.524, 0.0], [-9.567, 5.524, 0.0], [0.0, 0.0, 44.699]], "sites_fractional": [["Ga", 0.0069, 0.5065, 0.6286], ["Ga", 0.1717, 0.8383, 0.6281], ["Ga", 0.0033, 0.0043, 0.626], ["Ga", 0.1699, 0.337, 0.6255], ["Ga", 0.34, 0.6692, 0.6278], ["Ga", 0.3334, 0.1697, 0.6268], ["Ga", 0.5071, 0.5006, 0.6302], ["Ga", 0.6691, 0.8369, 0.6273], ["Ga", 0.5007, 0.004, 0.6271], ["Ga", 0.6732, 0.3366, 0.6287], ["Ga", 0.8397, 0.6721, 0.6281], ["Ga", 0.8366, 0.168, 0.6272], ["N", 0.1721, 0.6725, 0.6136], ["N", 0.3342, 0.0034, 0.6127], ["N", 0.1683, 0.1689, 0.612], ["N", 0.3419, 0.5018, 0.6138], ["N", 0.5049, 0.8396, 0.6133], ["N", 0.5048, 0.3342, 0.6142], ["N", 0.6702, 0.6691, 0.6146], ["N", 0.8368, 0.0029, 0.6126], ["N", 0.6703, 0.1695, 0.6138], ["N", 0.8379, 0.5047, 0.6141], ["N", 0.0056, 0.8381, 0.6132], ["N", 0.0017, 0.3371, 0.6133], ["Ga", 0.1672, 0.6676, 0.57], ["Ga", 0.3329, 0.0001, 0.5695], ["Ga", 0.1669, 0.1667, 0.569], ["Ga", 0.3354, 0.5006, 0.57], ["Ga", 0.5006, 0.8343, 0.5698], ["Ga", 0.5009, 0.3338, 0.5702], ["Ga", 0.6669, 0.6665, 0.5703], ["Ga", 0.8337, 0.0005, 0.5693], ["Ga", 0.667, 0.1672, 0.5699], ["Ga", 0.8341, 0.5006, 0.5702], ["Ga", 0.001, 0.8338, 0.5696], ["Ga", 0.9999, 0.334, 0.5697], ["N", 0.0, 0.5, 0.5553], ["N", 0.1667, 0.8333, 0.5553], ["N", 0.0, 0.0, 0.5553], ["N", 0.1667, 0.3333, 0.5553], ["N", 0.3333, 0.6667, 0.5553], ["N", 0.3333, 0.1667, 0.5553], ["N", 0.5, 0.5, 0.5553], ["N", 0.6667, 0.8333, 0.5553], ["N", 0.5, 0.0, 0.5553], ["N", 0.6667, 0.3333, 0.5553], ["N", 0.8333, 0.6667, 0.5553], ["N", 0.8333, 0.1667, 0.5553], ["Ga", 0.0, 0.5, 0.5115], ["Ga", 0.1667, 0.8333, 0.5115], ["Ga", 0.0, 0.0, 0.5115], ["Ga", 0.1667, 0.3333, 0.5115], ["Ga", 0.3333, 0.6667, 0.5115], ["Ga", 0.3333, 0.1667, 0.5115], ["Ga", 0.5, 0.5, 0.5115], ["Ga", 0.6667, 0.8333, 0.5115], ["Ga", 0.5, 0.0, 0.5115], ["Ga", 0.6667, 0.3333, 0.5115], ["Ga", 0.8333, 0.6667, 0.5115], ["Ga", 0.8333, 0.1667, 0.5115], ["N", 0.1667, 0.6667, 0.4972], ["N", 0.3333, 1.0, 0.4972], ["N", 0.1667, 0.1667, 0.4972], ["N", 0.3333, 0.5, 0.4972], ["N", 0.5, 0.8333, 0.4972], ["N", 0.5, 0.3333, 0.4972], ["N", 0.6667, 0.6667, 0.4972], ["N", 0.8333, 1.0, 0.4972], ["N", 0.6667, 0.1667, 0.4972], ["N", 0.8333, 0.5, 0.4972], ["N", 0.0, 0.8333, 0.4972], ["N", 1.0, 0.3333, 0.4972], ["Ga", 0.1667, 0.6667, 0.4534], ["Ga", 0.3333, 1.0, 0.4534], ["Ga", 0.1667, 0.1667, 0.4534], ["Ga", 0.3333, 0.5, 0.4534], ["Ga", 0.5, 0.8333, 0.4534], ["Ga", 0.5, 0.3333, 0.4534], ["Ga", 0.6667, 0.6667, 0.4534], ["Ga", 0.8333, 1.0, 0.4534], ["Ga", 0.6667, 0.1667, 0.4534], ["Ga", 0.8333, 0.5, 0.4534], ["Ga", 0.0, 0.8333, 0.4534], ["Ga", 1.0, 0.3333, 0.4534], ["N", 0.0, 0.5, 0.4391], ["N", 0.1667, 0.8333, 0.4391], ["N", 0.0, 0.0, 0.4391], ["N", 0.1667, 0.3333, 0.4391], ["N", 0.3333, 0.6667, 0.4391], ["N", 0.3333, 0.1667, 0.4391], ["N", 0.5, 0.5, 0.4391], ["N", 0.6667, 0.8333, 0.4391], ["N", 0.5, 0.0, 0.4391], ["N", 0.6667, 0.3333, 0.4391], ["N", 0.8333, 0.6667, 0.4391], ["N", 0.8333, 0.1667, 0.4391], ["Ga", 0.0, 0.5, 0.3953], ["Ga", 0.1667, 0.8333, 0.3953], ["Ga", 0.0, 0.0, 0.3953], ["Ga", 0.1667, 0.3333, 0.3953], ["Ga", 0.3333, 0.6667, 0.3953], ["Ga", 0.3333, 0.1667, 0.3953], ["Ga", 0.5, 0.5, 0.3953], ["Ga", 0.6667, 0.8333, 0.3953], ["Ga", 0.5, 0.0, 0.3953], ["Ga", 0.6667, 0.3333, 0.3953], ["Ga", 0.8333, 0.6667, 0.3953], ["Ga", 0.8333, 0.1667, 0.3953], ["N", 0.1667, 0.6667, 0.381], ["N", 0.3333, 1.0, 0.381], ["N", 0.1667, 0.1667, 0.381], ["N", 0.3333, 0.5, 0.381], ["N", 0.5, 0.8333, 0.381], ["N", 0.5, 0.3333, 0.381], ["N", 0.6667, 0.6667, 0.381], ["N", 0.8333, 1.0, 0.381], ["N", 0.6667, 0.1667, 0.381], ["N", 0.8333, 0.5, 0.381], ["N", 0.0, 0.8333, 0.381], ["N", 1.0, 0.3333, 0.381], ["H", 0.3333, 1.0, 0.3581], ["H", 0.1667, 0.1667, 0.3581], ["H", 0.3333, 0.5, 0.3581], ["H", 0.5, 0.8333, 0.3581], ["H", 0.6667, 0.6667, 0.3581], ["H", 0.6667, 0.1667, 0.3581], ["H", 0.8333, 0.5, 0.3581], ["H", 0.0, 0.8333, 0.3581], ["H", 1.0, 0.3333, 0.3581], ["Ga", 0.9954, 0.4973, 0.9985], ["Ga", 0.1629, 0.8302, 0.0016], ["Ga", 0.9955, 0.9989, 0.9999], ["Ga", 0.1624, 0.3298, 0.9997], ["Ga", 0.3251, 0.6592, 0.9985], ["Ga", 0.3316, 0.1637, 0.9995], ["Ga", 0.4924, 0.4959, 0.9992], ["Ga", 0.6611, 0.8276, 0.0031], ["Ga", 0.4971, 0.998, 0.0009], ["Ga", 0.6664, 0.3295, 0.9994], ["Ga", 0.8305, 0.6636, 0.0009], ["Ga", 0.8308, 0.1636, 0.0006], ["N", 0.1636, 0.6638, 0.0144], ["N", 0.3309, 0.9979, 0.015], ["N", 0.1647, 0.1634, 0.0137], ["N", 0.3294, 0.4973, 0.0146], ["N", 0.4923, 0.8277, 0.0137], ["N", 0.4993, 0.3319, 0.0132], ["N", 0.6609, 0.66, 0.0144], ["N", 0.8286, 0.9971, 0.0154], ["N", 0.665, 0.164, 0.0146], ["N", 0.8285, 0.4966, 0.0143], ["N", 0.9966, 0.8326, 0.0142], ["N", 0.996, 0.33, 0.0139], ["Ga", 0.1665, 0.6659, 0.0578], ["Ga", 0.3331, 0.0001, 0.0583], ["Ga", 0.1667, 0.1665, 0.0576], ["Ga", 0.333, 0.5, 0.0579], ["Ga", 0.4978, 0.8322, 0.0579], ["Ga", 0.5003, 0.3335, 0.0574], ["Ga", 0.6656, 0.6648, 0.0582], ["Ga", 0.8333, 0.0004, 0.0586], ["Ga", 0.6668, 0.1667, 0.0581], ["Ga", 0.8329, 0.4993, 0.0578], ["Ga", 0.9997, 0.8336, 0.058], ["Ga", 0.9998, 0.3334, 0.0576], ["N", 0.0, 0.5, 0.0724], ["N", 0.1667, 0.8333, 0.0724], ["N", 0.0, 0.0, 0.0724], ["N", 0.1667, 0.3333, 0.0724], ["N", 0.3333, 0.6667, 0.0724], ["N", 0.3333, 0.1667, 0.0724], ["N", 0.5, 0.5, 0.0724], ["N", 0.6667, 0.8333, 0.0724], ["N", 0.5, 0.0, 0.0724], ["N", 0.6667, 0.3333, 0.0724], ["N", 0.8333, 0.6667, 0.0724], ["N", 0.8333, 0.1667, 0.0724], ["Ga", 0.0, 0.5, 0.1162], ["Ga", 0.1667, 0.8333, 0.1162], ["Ga", 0.0, 0.0, 0.1162], ["Ga", 0.1667, 0.3333, 0.1162], ["Ga", 0.3333, 0.6667, 0.1162], ["Ga", 0.3333, 0.1667, 0.1162], ["Ga", 0.5, 0.5, 0.1162], ["Ga", 0.6667, 0.8333, 0.1162], ["Ga", 0.5, 0.0, 0.1162], ["Ga", 0.6667, 0.3333, 0.1162], ["Ga", 0.8333, 0.6667, 0.1162], ["Ga", 0.8333, 0.1667, 0.1162], ["N", 0.1667, 0.6667, 0.1305], ["N", 0.3333, 1.0, 0.1305], ["N", 0.1667, 0.1667, 0.1305], ["N", 0.3333, 0.5, 0.1305], ["N", 0.5, 0.8333, 0.1305], ["N", 0.5, 0.3333, 0.1305], ["N", 0.6667, 0.6667, 0.1305], ["N", 0.8333, 1.0, 0.1305], ["N", 0.6667, 0.1667, 0.1305], ["N", 0.8333, 0.5, 0.1305], ["N", 0.0, 0.8333, 0.1305], ["N", 1.0, 0.3333, 0.1305], ["Ga", 0.1667, 0.6667, 0.1743], ["Ga", 0.3333, 1.0, 0.1743], ["Ga", 0.1667, 0.1667, 0.1743], ["Ga", 0.3333, 0.5, 0.1743], ["Ga", 0.5, 0.8333, 0.1743], ["Ga", 0.5, 0.3333, 0.1743], ["Ga", 0.6667, 0.6667, 0.1743], ["Ga", 0.8333, 1.0, 0.1743], ["Ga", 0.6667, 0.1667, 0.1743], ["Ga", 0.8333, 0.5, 0.1743], ["Ga", 0.0, 0.8333, 0.1743], ["Ga", 1.0, 0.3333, 0.1743], ["N", 0.0, 0.5, 0.1886], ["N", 0.1667, 0.8333, 0.1886], ["N", 0.0, 0.0, 0.1886], ["N", 0.1667, 0.3333, 0.1886], ["N", 0.3333, 0.6667, 0.1886], ["N", 0.3333, 0.1667, 0.1886], ["N", 0.5, 0.5, 0.1886], ["N", 0.6667, 0.8333, 0.1886], ["N", 0.5, 0.0, 0.1886], ["N", 0.6667, 0.3333, 0.1886], ["N", 0.8333, 0.6667, 0.1886], ["N", 0.8333, 0.1667, 0.1886], ["Ga", 0.0, 0.5, 0.2324], ["Ga", 0.1667, 0.8333, 0.2324], ["Ga", 0.0, 0.0, 0.2324], ["Ga", 0.1667, 0.3333, 0.2324], ["Ga", 0.3333, 0.6667, 0.2324], ["Ga", 0.3333, 0.1667, 0.2324], ["Ga", 0.5, 0.5, 0.2324], ["Ga", 0.6667, 0.8333, 0.2324], ["Ga", 0.5, 0.0, 0.2324], ["Ga", 0.6667, 0.3333, 0.2324], ["Ga", 0.8333, 0.6667, 0.2324], ["Ga", 0.8333, 0.1667, 0.2324], ["N", 0.1667, 0.6667, 0.2467], ["N", 0.3333, 1.0, 0.2467], ["N", 0.1667, 0.1667, 0.2467], ["N", 0.3333, 0.5, 0.2467], ["N", 0.5, 0.8333, 0.2467], ["N", 0.5, 0.3333, 0.2467], ["N", 0.6667, 0.6667, 0.2467], ["N", 0.8333, 1.0, 0.2467], ["N", 0.6667, 0.1667, 0.2467], ["N", 0.8333, 0.5, 0.2467], ["N", 0.0, 0.8333, 0.2467], ["N", 1.0, 0.3333, 0.2467], ["H", 0.3333, 1.0, 0.2696], ["H", 0.1667, 0.1667, 0.2696], ["H", 0.3333, 0.5, 0.2696], ["H", 0.5, 0.8333, 0.2696], ["H", 0.6667, 0.6667, 0.2696], ["H", 0.6667, 0.1667, 0.2696], ["H", 0.8333, 0.5, 0.2696], ["H", 0.0, 0.8333, 0.2696], ["H", 1.0, 0.3333, 0.2696], ["O", 0.1789, 0.8565, 0.6714], ["Ta", 0.2828, 0.4858, 0.8062], ["Ta", 0.1009, 0.4469, 0.8631], ["O", 0.8295, 0.676, 0.96], ["Ta", 0.4007, 0.5087, 0.746], ["O", 0.4723, 0.0276, 0.6671], ["O", 0.5738, 0.7449, 0.8489], ["O", 0.7143, 0.0123, 0.7257], ["O", 0.5618, 0.4818, 0.7359], ["Ta", 0.7943, 0.9609, 0.9388], ["O", 0.8589, 0.5326, 0.785], ["O", 0.1791, 0.8426, 0.9601], ["O", 0.4941, 0.2171, 0.7136], ["O", 0.885, 0.1293, 0.7941], ["O", 0.4625, 0.5381, 0.7877], ["Ta", 0.3045, 0.4766, 0.9337], ["O", 0.2331, 0.0303, 0.9046], ["Ta", 0.6091, 0.4082, 0.7004], ["O", 0.2239, 0.4465, 0.7652], ["O", 0.8684, 0.8727, 0.7159], ["O", 0.1646, 0.3138, 0.6658], ["Ta", 0.0002, 0.8442, 0.6955], ["O", 0.3066, 0.32, 0.9083], ["Ta", 0.9965, 0.5904, 0.7527], ["O", 0.8228, 0.2851, 0.7519], ["O", 0.3041, 0.4611, 0.8495], ["O", 0.822, 0.8561, 0.9078], ["O", 0.6644, 0.5431, 0.9071], ["O", 0.4886, 0.3164, 0.8766], ["Dy", 0.5904, 0.1887, 0.8585], ["O", 0.6977, 0.8676, 0.6678], ["Ta", 0.2382, 0.7505, 0.8284], ["O", 0.172, 0.0255, 0.7121], ["O", 0.4968, 0.1253, 0.9109], ["O", 0.3742, 0.9002, 0.8507], ["O", 0.3257, 0.8363, 0.9152], ["Dy", 0.4658, 0.8168, 0.8845], ["O", 0.2985, 0.344, 0.7199], ["O", 0.6354, 0.8993, 0.7847], ["O", 0.9415, 0.471, 0.8617], ["O", 0.4619, 0.4771, 0.9574], ["Ta", 0.2805, 0.1783, 0.8792], ["Dy", 0.8812, 0.3475, 0.6979], ["O", 0.1957, 0.2809, 0.8075], ["Ta", 0.8311, 0.6949, 0.9194], ["O", 0.6624, 0.9916, 0.9131], ["Ta", 0.6828, 0.903, 0.826], ["Ta", 0.3275, 0.9839, 0.9366], ["O", 0.5829, 0.0953, 0.7724], ["O", 0.7018, 0.3477, 0.6702], ["O", 0.4968, 0.0127, 0.9595], ["O", 0.1279, 0.5134, 0.8197], ["Ta", 0.6725, 0.1641, 0.9309], ["O", 0.3516, 0.6729, 0.6673], ["Ta", 0.3566, 0.0391, 0.6953], ["Dy", 0.2157, 0.6776, 0.6964], ["O", 0.0004, 0.0074, 0.6687], ["Ta", 0.824, 0.9995, 0.6937], ["O", 0.8814, 0.7084, 0.6686], ["Dy", 0.6474, 0.3289, 0.7704], ["Dy", 0.5296, 0.5394, 0.8679], ["O", 0.4415, 0.6148, 0.9036], ["Ta", 0.7507, 0.1008, 0.7637], ["O", 0.0036, 0.2607, 0.8489], ["O", 0.3037, 0.6246, 0.957], ["O", 0.8369, 0.1571, 0.6691], ["O", 0.353, 0.1296, 0.8413], ["O", 0.1154, 0.1187, 0.8598], ["O", 0.6611, 0.8247, 0.9615], ["O", 0.6641, 0.3053, 0.9573], ["O", 0.0557, 0.4992, 0.7269], ["O", 0.0205, 0.7308, 0.725], ["Ta", 0.2875, 0.0828, 0.8019], ["O", 0.3063, 0.1615, 0.6681], ["O", 0.8046, 0.1372, 0.9581], ["O", 0.1729, 0.338, 0.9593], ["O", 0.9886, 0.509, 0.9592], ["O", 0.7043, 0.3373, 0.8217], ["O", 0.5459, 0.4819, 0.6705], ["O", 0.3639, 0.7073, 0.8059], ["O", 0.147, 0.458, 0.9057], ["Ta", 0.0233, 0.131, 0.822], ["O", 0.3426, 0.8995, 0.7218], ["O", 0.7461, 0.589, 0.8459], ["O", 0.3498, 0.1537, 0.9586], ["O", 0.4097, 0.6727, 0.7338], ["O", 0.0454, 0.7062, 0.8286], ["O", 0.9579, 0.0034, 0.9597], ["O", 0.0967, 0.0234, 0.7999], ["O", 0.1627, 0.6916, 0.7707], ["O", 0.777, 0.4582, 0.7234], ["O", 0.7469, 0.2674, 0.8974], ["Dy", 0.5145, 0.3422, 0.9295], ["O", 0.8631, 0.9448, 0.8341], ["O", 0.0252, 0.5153, 0.6693], ["Ta", 0.1697, 0.2018, 0.6956], ["Ta", 0.8616, 0.5341, 0.8306], ["O", 0.3035, 0.9242, 0.7967], ["O", 0.2295, 0.6564, 0.8664], ["O", 0.9985, 0.163, 0.7135], ["Dy", 0.4146, 0.8455, 0.7646], ["Dy", 0.1224, 0.6388, 0.9269], ["O", 0.4175, 0.2244, 0.7789], ["O", 0.6512, 0.0258, 0.8472], ["O", 0.9815, 0.6939, 0.9042]]}, "definitions": "The barrier for holes is the channel's valence edge less the insulator's, and that for electrons is the insulator's conduction edge less the channel's. By our own rule, the glass's valence edge passes over one filled level for every 20 anions, which in oxides usually puts it 0.2 to 0.7 eV under the highest, and with nitrogen can put it further. Its conduction edge passes over up to as many empty levels that are spread over fewer than ten atoms.", "notes_on_the_results": {"known_limit": "Against 12 measured cases on GaN and SiC, ten of this method's conduction edges were within about 0.8 eV, as often high as low. MgO's was about 3 eV too low, and that of an oxide of Al and Ti 1.5 eV too high. So a change in the barrier for electrons between insulators was no better than predicting none. Where our DFT code holds a lanthanide's 4f shell in the core, it uses pslibrary's PAW files with an added f projector. That projector was set by agreement with VASP, so a repeat in VASP isn't wholly independent. "}, "run_times": ["r²SCAN and HSE06 on the channel's crystal in our DFT code (4 atoms): 11 s on 16 vCPUs (Intel Xeon).", "melt, quench and vibrations of the glass with PET-MAD, 6 runs (96 atoms): 2,187 to 2,338 s each on 4 vCPUs (AMD EPYC).", "r²SCAN relaxation of the glass in our DFT code, 6 runs (96 atoms): 128 to 1,449 s each on 16 vCPUs (AMD EPYC, Intel Xeon).", "levels of the glass in our DFT code, once with HSE06 and twice with dielectric-dependent PBE0, 6 runs (96 atoms): 197 to 603 s each on 16 vCPUs (AMD EPYC, Intel Xeon).", "melt and quench of the insulator on the channel with PET-MAD, 10 runs (273 atoms): 605 to 2,286 s each on 16 vCPUs (AMD EPYC, Intel Xeon).", "r²SCAN relaxation of the stack in our DFT code, 10 runs (363 atoms): 354 to 879 s each on 16 vCPUs (AMD EPYC, Intel Xeon)."]}